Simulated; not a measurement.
{"formula": "Ca2Si", "space_group": "Pnma", "property": "point defect", "of": {"defect": "Li on Ca's site", "site": ["Ca", "4c", 0.1537, 0.25, 0.5751]}, "method": {"name": "HSE06 supercell at one k-point, with the atoms held where r²SCAN left them after a search in PBEsol, and corrected for its size", "program": "VASP 6.6.1, with our DFT code for the band gap and the permittivities, and pydefect 0.10.1 for the correction", "known_error": "Only two deep acceptors' levels were checked, which were 0.06 and 0.13 eV deeper than measured."}, "notes": ["Only the nearest neighbours are listed, so longer bonds may be left out.", "A shallow level's depth isn't the hybrid's own, since the model takes its mass and permittivity from the study in r²SCAN."], "caution": "Some of these results are doubtful; see the notes after them.", "structure": {"cell": {"a": 7.619, "b": 4.815, "c": 9.007}, "sites": [["Ca", "4c", 0.0194, 0.25, 0.1776], ["Ca", "4c", 0.1537, 0.25, 0.5751], ["Si", "4c", 0.2534, 0.25, 0.8958]], "relaxed_in": "r²SCAN", "starting_structure": "a calculated one from the Materials Project"}, "values": {"host_band_gap_eV": 0.71, "stable_charges": [0, -1], "transition_levels": [{"charges": "0/-1", "above_valence_band_eV": 0.01, "below_conduction_band_eV": 0.7, "kind": "shallow acceptor"}]}, "ground_state": {"method": "r²SCAN", "program": "our DFT code", "energy_above_hull_meV_per_atom": 0, "magnetic_order": "none"}, "notes_on_the_results": {"notes": ["Charges from +1 to −1 were calculated, in a supercell of 48 atoms whose images lie 11.8 Å apart. There, at one mean-value k-point, away from Γ, VASP relaxed nine defect structures with PBEsol, and then, with r²SCAN, the best at each charge that the defect held. A relaxation stops, often at its first step in the second functional, once it is predicted to gain under 4 meV more in the first or 8 meV in the second, and that gain is counted. One that runs out of steps may have up to 50 meV left. The size correction (after Kumagai and Oba) uses a static permittivity of 23 to 27 by axis, from our DFT code's perturbation theory with r²SCAN. That functional gives this crystal a direct gap of only 0.54 eV, so the permittivity is a rough one, from a coarse k-mesh that avoids the points of high symmetry. Of two sites it is on the one that is lowest at a charge of −1, by 0.26 eV in PBEsol. Its other charges were started only there, and on another site its levels may differ.", "VASP then ran HSE06 on two of the defect's structures and on the perfect cell, with the atoms held. Those are the states that were stable in r²SCAN or might become so, and the hybrid hasn't tested any other charge. The valence-band top is the perfect cell's highest level, moved by r²SCAN's step from its k-point to the true top, and the gap of 0.7 eV is HSE06's by our DFT code.", "As the Fermi level rises through the gap, the defect's charge goes from 0 to −1. (0/−1) is shallow: no deeper state of its hole was found, and a hydrogen-like model with a calculated band mass of 0.48 free-electron masses binds it by roughly 0.011 eV. No positive state was found to be stable in the gap.", "Counting from the valence-band top, the study from r²SCAN's energies, in the same gap, has (0/−1) shallow, about 0.011 eV from the valence-band top by a hydrogen-like model.", "At a charge of −1, it has 4 Si at 2.93 to 3.05 Å and 8 Ca at 3.37 to 3.52 Å, where Ca had 4 Si at 2.98 to 3.06 Å and 7 Ca at 3.54 to 3.62 Å.", "In HSE06 some of the charge is in a band at a charge of 0, so that state is left out.", "These further numbers aren't settled. A state at a charge of 0 isn't counted, since some of the charge is in a band. If it is counted, then by HSE06's own states, at 0 and −1, (0/−1) lies 0.13 eV above the valence-band top. The energy of so spread a hole depends on the cell. At its one k-point, the perfect crystal's highest filled level lies 0.12 eV below the valence-band top, and the hole gains up to 0.10 eV by exchange with itself.", "The remaining notes are on the crystal's structure and ground state.", "At its size, the gap in r²SCAN is typically 20 to 40% too narrow, by our tests, and can be under half the real one."]}, "run_times": {"this_property": ["Our DFT code, r²SCAN single point (12 atoms, 45 k-points): 7 s on 4 vCPUs (AMD EPYC).", "Our DFT code, HSE06 single point with band energies (12 atoms, 54 k-points, bands at 2 k-points): 88 s on 16 vCPUs (AMD EPYC).", "Our DFT code, r²SCAN single point with band energies (12 atoms, 72 k-points, bands at 4 k-points): 14 s on 4 vCPUs (AMD EPYC).", "Our DFT code, r²SCAN DFPT permittivity and Born charges with their ground state (12 atoms, 45 k-points): 2.3 min on 16 vCPUs (AMD EPYC).", "Our DFT code, r²SCAN DFPT Γ-point phonons with their ground state (12 atoms, 45 k-points): 6.8 min on 16 vCPUs (AMD EPYC).", "pydefect, finite-size charge corrections, 9 runs: 2 to 3 s each on 4 vCPUs, summing to 22 s.", "Its runs, timed or not, include those on the perfect crystal, and the semilocal search for the defect's structures."]}}